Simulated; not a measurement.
{"material": "amorphous As₃₃Te₅₇S₁₀", "family": "selector and phase-change alloys", "design": {"base": "Te", "second": "S", "second_percent": 10, "third": "As", "third_percent": 33, "fourth": null, "fourth_percent": 0}, "nominal_atomic_percent": {"As": 33.0, "S": 10.0, "Te": 57.0}, "method": "One cell of this glass, which learned potentials quenched from the melt and DFT then relaxed. One cell's values scatter about the glass's. The melts were cooled under a load, which was chosen to bring six trial glasses near their measured densities. So fast a quench leaves more disorder than a real glass has, and the composition may really crystallise or unmix. VASP then calculated the cells in r²SCAN+rVV10 at one k-point, without spin. A cell counts as relaxed if no force is over 0.15 eV/Å. A learned potential proposes how the ions follow a strain or a field, and directions in which it slides are pinned. That can leave one cell's modulus a fifth too high. The moduli are Voigt's averages, an upper bound. Neighbours are counted within 0.4 Å of the sum of their covalent radii but not across four-membered rings, and their means are over the atoms. The mean bond length averages each kind of bond's median. The formation energy is from the elements' crystals and molecules, whose runs had their own cutoff and k-meshes, with no correction. The electrons' responses are plain r²SCAN's. The spectrum is of independent electrons on a finer mesh, with the empty bands raised by HSE06's shift. Tauc's line is fitted where α is 100,000 to 400,000 per cm. The index is at 1550 nm, from that spectrum alone. The index leaves out the defects' absorption, below the Tauc gap or under 0.25 eV in r²SCAN. A nearly gapless cell's index can be a fifth from the others'.", "check_against_measurements": {"summary": "Against measurements on chalcogenide films and glasses, this method's mean error, and its root-mean-square error in a change, were: density 3% low and 4% (32 cases, and 1 with no value); Young's modulus 14% low and 20% (32 cases); index 7% high and 11% (18 cases); dielectric constant κ 4% high and 24% (8 cases, and 2 with no value); Tauc gap 22% low and 29% (27 cases). Over amorphous materials of all sorts, they were 1% high and 2% for 50 bond lengths, and 1% high and 13% for 53 coordination numbers. Between like materials the Tauc gap did no better than predicting no change. There were too few cases to judge dielectric constant κ. No formation energy or thermal conductivity was compared.", "properties": {"density": {"bar": "met", "least_change_taken_as_resolved": "10%"}, "Young's modulus": {"bar": "missed, with an error in a change of 20%, against a bar of 13% and 44% for predicting no change", "least_change_taken_as_resolved": "22%"}, "refractive index": {"bar": "missed, with an error in a change of 11%, against a bar of 3.5% and 22% for predicting no change", "least_change_taken_as_resolved": "13%"}, "mean bond length": {"bar": "missed, with an error in a change of 2.7% among films, against a bar of 2% and 22% for predicting no change", "least_change_taken_as_resolved": "4%"}, "mean coordination number": {"bar": "missed, with an error in a change of 13% (15% among films), against a bar of 10% and 69% for predicting no change", "least_change_taken_as_resolved": "17%"}}, "failed": {"Tauc gap, between like materials": "an error in a change of 29%, against a bar of 9% and 24% for predicting no change"}}, "atoms_in_the_cell": {"As": 34, "S": 10, "Te": 58}, "density_g_per_cm3": 5.093, "youngs_modulus_gpa": 18.48, "mean_coordination": 2.392, "mean_bond_length_angstrom": 2.615, "formation_energy_ev_per_atom": 0.082, "refractive_index": 3.886, "tauc_gap_ev": 0.867, "bulk_modulus_gpa": 14.381, "shear_modulus_gpa": 7.186, "hse06_gap_between_levels_at_gamma_ev": 0.95, "failures": ["It gave no response to a field. The electrons didn't reach self-consistency."], "structure_from_the_learned_potential": {"cubic_cell_side_angstrom": 14.689, "positions_angstrom": {"As": [[14.524, 2.131, 10.039], [4.25, 12.308, 9.949], [1.555, 0.459, 9.302], [3.811, 3.113, 5.432], [0.148, 2.666, 3.588], [6.182, 9.239, 5.823], [13.559, 8.923, 5.384], [9.171, 4.572, 0.92], [2.183, 3.662, 2.467], [7.806, 0.794, 3.204], [2.662, 9.276, 6.745], [4.173, 8.264, 1.135], [8.553, 1.653, 14.161], [10.072, 9.026, 6.958], [9.815, 0.921, 10.649], [1.103, 6.926, 13.996], [3.648, 5.007, 11.975], [7.56, 12.355, 4.092], [1.603, 0.338, 5.249], [9.159, 9.198, 10.468], [4.568, 7.809, 4.622], [2.059, 9.026, 13.098], [6.11, 11.586, 0.492], [4.311, 11.549, 12.305], [13.777, 8.709, 2.892], [7.016, 4.721, 13.29], [3.804, 12.238, 5.424], [3.286, 8.358, 9.019], [11.071, 8.387, 9.119], [13.496, 4.477, 13.356], [9.667, 6.767, 1.952], [10.008, 7.523, 13.469], [9.327, 2.945, 5.63], [2.099, 11.037, 9.783]], "S": [[1.554, 11.074, 7.586], [1.839, 2.419, 6.353], [2.928, 4.868, 4.32], [9.052, 7.129, 11.483], [4.303, 9.437, 3.075], [7.649, 2.867, 4.104], [7.584, 2.687, 12.431], [3.321, 14.19, 6.474], [3.023, 9.99, 0.222], [10.348, 5.164, 13.792]], "Te": [[11.419, 13.661, 9.822], [5.378, 9.974, 9.204], [5.135, 13.019, 3.246], [1.685, 13.25, 1.859], [14.022, 14.318, 6.697], [9.573, 0.357, 6.178], [11.333, 9.502, 2.325], [7.527, 14.435, 10.171], [13.334, 0.543, 11.89], [2.466, 14.569, 11.66], [6.798, 0.416, 7.274], [4.442, 1.992, 11.504], [12.778, 10.351, 9.244], [13.527, 2.367, 1.292], [13.066, 1.979, 7.88], [13.382, 7.823, 14.499], [1.96, 4.944, 9.405], [7.962, 9.751, 3.976], [9.364, 12.279, 8.434], [0.877, 7.416, 6.082], [1.962, 6.929, 1.799], [12.412, 13.039, 0.426], [6.418, 1.52, 1.039], [6.654, 10.429, 12.804], [10.255, 0.819, 2.131], [8.821, 13.986, 12.971], [8.457, 12.403, 1.291], [8.548, 6.42, 4.295], [0.228, 12.72, 10.468], [13.668, 4.602, 4.846], [10.961, 3.485, 2.611], [7.822, 3.582, 7.736], [11.214, 11.358, 6.465], [11.618, 7.22, 5.805], [12.901, 9.851, 12.002], [4.472, 6.215, 7.973], [1.362, 1.513, 0.23], [12.949, 5.506, 10.949], [5.934, 5.812, 3.589], [7.09, 7.341, 7.364], [3.617, 2.357, 8.91], [9.982, 3.461, 9.378], [4.706, 4.348, 14.469], [10.238, 10.563, 12.473], [1.12, 12.052, 4.296], [0.124, 11.772, 0.13], [11.677, 2.6, 12.716], [13.335, 6.147, 2.328], [4.151, 7.672, 12.21], [0.398, 7.148, 10.481], [1.118, 3.323, 12.78], [11.855, 12.139, 3.028], [12.189, 0.38, 4.579], [7.876, 7.87, 0.369], [3.715, 1.612, 3.225], [6.4, 12.368, 6.818], [4.932, 13.602, 13.878], [6.088, 5.323, 10.848]]}}, "structure_relaxed_by_dft": {"cubic_cell_side_angstrom": 14.96, "positions_angstrom": {"As": [[14.793, 2.018, 10.293], [4.179, 12.651, 10.131], [1.45, 0.309, 9.491], [3.751, 2.882, 5.428], [0.005, 2.777, 3.713], [6.176, 9.464, 5.838], [13.852, 9.15, 5.383], [9.334, 4.764, 1.101], [2.084, 3.7, 2.546], [8.043, 0.772, 3.381], [2.67, 9.608, 6.835], [4.344, 8.283, 0.95], [8.722, 1.807, 14.668], [10.335, 9.187, 7.245], [9.664, 0.715, 10.96], [1.615, 6.888, 14.538], [3.779, 5.479, 12.299], [7.487, 12.759, 4.553], [1.471, 0.255, 5.265], [9.485, 9.273, 10.862], [4.816, 7.934, 4.373], [2.204, 9.132, 13.491], [6.257, 11.827, 0.215], [4.3, 11.807, 12.465], [14.065, 8.823, 2.912], [7.137, 4.64, 13.499], [3.682, 12.45, 5.369], [3.359, 8.657, 9.066], [11.404, 8.55, 9.405], [13.602, 4.563, 13.569], [9.85, 6.961, 2.135], [10.335, 7.568, 13.83], [9.478, 2.889, 5.923], [2.049, 11.317, 9.973]], "S": [[1.537, 11.364, 7.748], [1.649, 2.347, 6.223], [3.082, 4.774, 4.456], [9.373, 7.181, 11.844], [5.432, 9.275, 2.673], [7.754, 2.763, 4.405], [7.497, 2.483, 12.869], [3.254, 14.441, 6.418], [3.223, 10.144, 0.258], [10.587, 5.243, 14.241]], "Te": [[11.427, 13.852, 10.18], [5.393, 10.33, 9.337], [5.187, 13.199, 3.309], [1.633, 13.576, 1.74], [14.191, 14.51, 6.88], [9.857, 0.285, 6.315], [11.632, 9.633, 2.259], [7.323, 14.51, 10.122], [13.605, 0.51, 12.197], [2.626, 0.124, 11.817], [6.849, 0.403, 7.531], [4.501, 2.234, 11.29], [13.063, 10.564, 9.493], [13.625, 2.632, 1.371], [13.317, 1.854, 8.151], [14.002, 7.279, 14.57], [1.605, 5.379, 8.593], [8.194, 10.219, 4.365], [9.504, 12.467, 8.6], [0.944, 7.646, 6.124], [2.216, 7.232, 2.119], [12.73, 13.206, 0.22], [6.62, 1.499, 1.24], [6.793, 10.959, 12.726], [10.513, 1.003, 2.277], [9.283, 14.303, 13.742], [8.579, 12.79, 0.993], [8.681, 6.707, 4.465], [0.197, 13.074, 10.593], [13.888, 4.758, 5.034], [11.053, 3.69, 2.822], [7.956, 3.476, 8.018], [11.39, 11.517, 6.687], [11.876, 7.525, 5.855], [13.311, 9.942, 12.193], [4.677, 6.591, 7.993], [1.158, 1.758, 0.265], [13.191, 5.369, 11.073], [6.159, 5.695, 3.996], [7.196, 7.774, 7.576], [3.22, 2.849, 8.988], [9.99, 3.168, 9.904], [4.72, 4.549, 14.602], [10.679, 10.674, 12.73], [1.273, 12.175, 4.129], [0.244, 12.013, 14.925], [11.669, 2.432, 12.651], [13.718, 6.222, 2.479], [4.347, 8.04, 12.353], [0.457, 6.916, 10.592], [1.055, 3.614, 13.126], [12.143, 12.295, 2.788], [12.294, 0.366, 4.722], [8.23, 8.108, 0.417], [3.504, 1.536, 3.1], [6.425, 12.598, 6.966], [4.896, 13.831, 14.092], [6.179, 5.329, 11.113]]}}, "run_times": ["melt and quench on a learned NEP in LAMMPS, and an anneal on PET-MAD-S 1.6, 6 runs (98 to 102 atoms): 960 to 1,021 s each on 4 vCPUs (AMD EPYC).", "r²SCAN+rVV10 relaxation in VASP, 6 runs (98 to 102 atoms): 1,030 to 2,828 s each on 16 vCPUs (AMD EPYC, Intel Xeon).", "r²SCAN response to a field in VASP (98 atoms): 6,252 s on 16 vCPUs (AMD EPYC).", "r²SCAN+rVV10 elastic constants in VASP, 6 runs (98 to 102 atoms): 851 to 1,476 s each on 16 vCPUs (AMD EPYC, Intel Xeon).", "HSE06 levels in VASP, 4 runs (98 to 102 atoms): 198 to 253 s each on 16 vCPUs (AMD EPYC, Intel Xeon).", "r²SCAN optical spectrum in VASP, 4 runs (98 to 102 atoms): 707 to 824 s each on 16 vCPUs (AMD EPYC, Intel Xeon).", "r²SCAN response to a field in VASP, with no result, 3 runs: 128 to 12,545 s each on 16 vCPUs (AMD EPYC)."]}